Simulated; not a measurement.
{"formula": "ZrTi2In", "space_group": "P4/mmm", "property": "altermagnetism and spin splitting", "method": {"name": "r²SCAN", "program": "dft", "known_error": "Its classing of a given order agreed with a second analysis for all 137 antiferromagnets in our tests, so it is as sure as the calculated order and structure."}, "notes": ["The remaining notes are on the crystal's structure and ground state.", "r²SCAN can give a metal moments that are too large, or that the real one lacks, and can choose the wrong order."], "structure": {"cell": {"a": 4.312, "c": 4.264}, "sites": [["Zr", "1a", 0, 0, 0], ["Ti", "2e", 0, 0.5, 0.5], ["In", "1c", 0.5, 0.5, 0]], "relaxed_in": "r²SCAN", "starting_structure": "a calculated one from the Alexandria database"}, "values": {"is_altermagnet": false, "largest_spin_moment_within_a_sphere_μB": 1.14, "best_other_order_less_best_altermagnet_meV_per_magnetic_atom": -55}, "ground_state": {"method": "r²SCAN", "program": "dft", "energy_above_hull_meV_per_atom": 14, "magnetic_order": "antiferromagnetic"}, "notes_on_the_results": {"notes": ["In the calculated order, spins are parallel out to 3.05 Å, and opposed in all of the Ti–Ti pairs at 4.26 Å and in none at 4.31 Å. The real crystal's pattern can be another.", "It isn't an altermagnet, since a translation takes one spin's atoms to the other's, which makes the two spins' bands the same at every k-point. Of the orders that were searched, the best altermagnet lies 55 meV per Ti higher. That compares the best order of each sort on the structure and k-points of the search's rougher runs, and so leaves out what each gains by relaxing."]}}